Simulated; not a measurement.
{"formula": "La3Zn4Sn4", "space_group": "Immm", "property": "orbital make-up of the electronic states", "method": {"name": "r²SCAN, with Löwdin's projections of the states", "program": "our DFT code", "known_error": "In our tests on 61 crystals, our DFT code and VASP agreed within 0.05 eV on a centre and 1 point on a share nine times in ten, but another choice of orbitals often changes a share by 10 to 60% of itself, and typically moves a centre by 0.1 eV, or by 0.3 for an early metal's d and 0.7 for a metal's p."}, "notes": ["Our DFT code projects the states on free atoms' orbitals, made orthogonal by Löwdin's method, and our own script averages over energy, so counts and shares are approximate.", "A shell's centre is the mean energy of the middle 80% of its filled states, over all its element's atoms, and its marks are the means around their 10% and 90% points. Its count includes its share of the bonds, so a formally empty shell has one too.", "In our tests against measurement (in arXiv:1505.05245 and arXiv:2007.11150), r²SCAN put the d states of Zn and Cd 1.6 to 3.2 eV too high.", "Energies are from the Fermi level, and states are counted down to −12 eV, or −17 for La 5d, Zn 3d, Sn 5s and Sn 5p. A shell may have gaps between its marks, so its centre is a mean and needn't be a level. Weight in a distant band can pull a mark far out, and the centre too.", "Densities of states are of both spins, and are converged to about 5%, except beside narrow peaks and in dips. Those at the Fermi level are averaged over about 0.1 eV, so beside a steep edge they take in its tail.", "The rest of the states lies in shells that aren't named, such as most elements' outer s, or in no orbital, as between the atoms. Most metals' empty p shells aren't projected on, so their neighbours' counts and shares take in part of that weight.", "The d shell of La is wide enough to take in part of the neighbours' states, so its weight in the filled states and at the Fermi level can be too high.", "The f shell of La is empty in the free atom, so its count is mixed in from other states, and its weight in the filled states and at the Fermi level depends much on the projection.", "These states are calculated without spin–orbit coupling, which would split Sn 5p."], "values": {"filled_shells": {"La 5d": {"electrons_per_atom": 2.4, "centre_eV": -2.05, "lower_mark_eV": -6.9, "upper_mark_eV": -0.2}, "La 4f": {"electrons_per_atom": 0.1, "centre_eV": -1.63, "lower_mark_eV": -5.0, "upper_mark_eV": -0.2}, "Zn 3d": {"electrons_per_atom": 9.9, "centre_eV": -7.86, "lower_mark_eV": -8.2, "upper_mark_eV": -7.5}, "Sn 5s": {"electrons_per_atom": 1.4, "centre_eV": -8.06, "lower_mark_eV": -9.6, "upper_mark_eV": -4.1}, "Sn 5p": {"electrons_per_atom": 3.4, "centre_eV": -2.84, "lower_mark_eV": -6.1, "upper_mark_eV": -1.1}}, "states_at_the_fermi_level_per_eV_per_atom": 0.35, "mean_states_per_eV_per_atom_in_ranges_from_the_fermi_level": {"−1.5 to 0 eV": 0.42, "−0.3 to 0 eV": 0.42, "0 to 0.3 eV": 0.28, "0 to 1.5 eV": 0.63}, "shares_at_the_fermi_level_percent": {"La 5d": 61, "Sn 5p": 16, "La 4f": 6, "Sn 5s": 1, "Zn 3d": 1, "the rest": 16}, "states_at_the_fermi_level_per_eV_per_atom_of_its_element": {"La 5d": 0.78, "La 4f": 0.074, "Zn 3d": 0.008, "Sn 5s": 0.011, "Sn 5p": 0.15}}, "structure": {"cell": {"a": 4.482, "b": 4.558, "c": 26.802}, "sites": [["La", "2a", 0, 0, 0], ["La", "4j", 0.5, 0, 0.3524], ["Zn", "4i", 0, 0, 0.2506], ["Zn", "4j", 0.5, 0, 0.0963], ["Sn", "4i", 0, 0, 0.4477], ["Sn", "4j", 0.5, 0, 0.193]], "relaxed_in": "r²SCAN", "starting_structure": "a calculated one from the Open Quantum Materials Database"}, "ground_state": {"method": "r²SCAN", "program": "our DFT code", "energy_above_hull_meV_per_atom": 40, "magnetic_order": "none"}, "notes_on_the_results": {"notes": ["Within 1.5 eV of the Fermi level the density of states, per eV and atom and averaged over about 0.1 eV, is highest (1.72) at the upper end of that range. Within 1.5 eV of the Fermi level it is lowest (0.21) at +0.35 eV."]}, "run_times": {"this_property": ["Our DFT code, r²SCAN single point with density of states (11 atoms, 8×8×8 k-mesh, 15×15×15 k-mesh for the density of states): 2.5 min on 16 vCPUs (Intel Xeon)."]}}